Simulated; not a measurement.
{"series": "Na in silicides, on a metal's site", "what_changes": "the host", "about": "These values are gathered from the members' own records, and the series may have further members that aren't given here. A pair of members is compared in the methods that have both. The methods disagree on it if two put it in opposite orders, each by more than any stated margin, and it's otherwise too close to tell if one is within that margin. Signs are counted likewise. A percentage is null where the mean size is within the margin. Agreement between methods doesn't show that they're right.", "quantities": [{"quantity": "the solution energy from the guest's element, with the replaced atom going to its own pure element, in eV", "methods_and_checks": [{"for": ["Ti₅Si₃ (Ti site)", "CoSi₂ (Co site)", "NiSi (Ni site)", "NiSi₂ (Ni site)", "Ni₂Si (Ni site)", "Ni₃Si (Ni site)", "ZrSi₂ (Zr site)", "NbSi₂ (Nb site)", "MoSi₂ (Mo site)", "Mo₃Si (Mo site)", "CsCl-type RuSi (Ru site)", "RhSi (Rh site)", "Pd₂Si (Pd site)", "TaSi₂ (Ta site)", "WSi₂ (W site)", "IrSi (Ir site)"], "about": "Calculated in the DFT code at 0 K, at r²SCAN's structures, which began from a learned potential's search. The other methods are single points. These solution energies haven't been checked against measurements."}, {"for": ["VSi₂ (V site)", "CoSi (Co site)"], "about": "The other methods are single points. These solution energies haven't been checked against measurements."}], "members": [{"member": "Ti₅Si₃ (Ti site)", "r²SCAN": 2.92, "PBEsol": 3.01, "RPBE": 2.85, "optB86b-vdW": 2.81}, {"member": "VSi₂ (V site)"}, {"member": "CoSi (Co site)"}, {"member": "CoSi₂ (Co site)", "r²SCAN": 4.74, "PBEsol": 5.17, "RPBE": 4.84, "optB86b-vdW": 4.89}, {"member": "NiSi (Ni site)", "r²SCAN": 4.34, "PBEsol": 4.42, "RPBE": 4.16, "optB86b-vdW": 4.09}, {"member": "NiSi₂ (Ni site)", "r²SCAN": 6.4, "PBEsol": 6.15, "RPBE": 5.79, "optB86b-vdW": 5.65}, {"member": "Ni₂Si (Ni site)", "r²SCAN": 2.66, "PBEsol": 2.89, "RPBE": 2.62, "optB86b-vdW": 2.55}, {"member": "Ni₃Si (Ni site)", "r²SCAN": 3.09, "PBEsol": 3.2, "RPBE": 2.96, "optB86b-vdW": 2.88}, {"member": "ZrSi₂ (Zr site)", "r²SCAN": 3.31, "PBEsol": 3.54, "RPBE": 3.35, "optB86b-vdW": 3.27}, {"member": "NbSi₂ (Nb site)", "r²SCAN": 4.26, "PBEsol": 4.17, "RPBE": 4.14, "optB86b-vdW": 3.91}, {"member": "MoSi₂ (Mo site)", "note": "Its own record lists a doubt.", "r²SCAN": 4.95, "PBEsol": 4.8, "RPBE": 4.74, "optB86b-vdW": 4.5}, {"member": "Mo₃Si (Mo site)", "r²SCAN": 3.36, "PBEsol": 3.51, "RPBE": 3.45, "optB86b-vdW": 3.28}, {"member": "CsCl-type RuSi (Ru site)", "r²SCAN": 4.23, "PBEsol": 4.14, "RPBE": 4.07, "optB86b-vdW": 3.84}, {"member": "RhSi (Rh site)", "r²SCAN": 3.65, "PBEsol": 3.78, "RPBE": 3.6, "optB86b-vdW": 3.42}, {"member": "Pd₂Si (Pd site)", "r²SCAN": 0.89, "PBEsol": 1.12, "RPBE": 0.98, "optB86b-vdW": 0.94}, {"member": "TaSi₂ (Ta site)", "r²SCAN": 3.94, "PBEsol": 3.84, "RPBE": 3.78, "optB86b-vdW": 3.58}, {"member": "WSi₂ (W site)", "note": "Its own record lists a doubt.", "r²SCAN": 4.34, "PBEsol": 4.21, "RPBE": 4.12, "optB86b-vdW": 3.91}, {"member": "IrSi (Ir site)", "r²SCAN": 2.32, "PBEsol": 2.45, "RPBE": 2.38, "optB86b-vdW": 2.14}]}, {"quantity": "the migration barrier of the guest and a vacancy as a pair, along the easiest direction, in eV", "methods_and_checks": ["Calculated in the DFT code at 0 K, at r²SCAN's structures, which began from a learned potential's search. The other methods are single points. In compounds, activation energies were on average 51% off the measured ones, and 9 of 10 were too high. That misses our mark for the values."], "members": [{"member": "Ti₅Si₃ (Ti site)", "r²SCAN": 2.84, "PBEsol": 2.76, "RPBE": 2.58, "optB86b-vdW": 2.71}, {"member": "Ni₂Si (Ni site)", "r²SCAN": 1.55, "PBEsol": 1.58, "RPBE": 1.33, "optB86b-vdW": 1.43}, {"member": "Ni₃Si (Ni site)", "note": "A host atom's hop limits the path, and atoms can take wrong sites well under its top. Cycles with two host atoms on wrong sites weren't tried, so the barrier is an upper bound. Its own record lists a doubt.", "r²SCAN": 1.39, "PBEsol": 1.34, "RPBE": 1.2, "optB86b-vdW": 1.21}, {"member": "Mo₃Si (Mo site)", "r²SCAN": 3.58, "PBEsol": 3.56, "RPBE": 3.36, "optB86b-vdW": 3.38}, {"member": "CsCl-type RuSi (Ru site)", "note": "A host atom's hop limits the path, and atoms can take wrong sites well under its top. Cycles with two host atoms on wrong sites weren't tried, so the barrier is an upper bound. Its own record lists a doubt.", "r²SCAN": 3.82, "PBEsol": 3.69, "RPBE": 3.32, "optB86b-vdW": 3.49}, {"member": "Pd₂Si (Pd site)", "r²SCAN": 1.11, "PBEsol": 1.35, "RPBE": 1.01, "optB86b-vdW": 1.25}], "agreement": {"margin": 0.05, "all methods": {"on_each_member's_sign": {"agree": 6, "disagree": 0}, "on_each_pair's_order": {"agree": 13, "disagree": 0, "too_close_to_tell": 2}}, "PBEsol against r²SCAN": {"on_each_member's_sign": {"agree": 6, "disagree": 0}, "on_each_pair's_order": {"agree": 14, "disagree": 0, "too_close_to_tell": 1}, "mean_difference": -0.00167, "mean_absolute_difference_as_percent_of_the_mean_size": 3.8, "mean_absolute_difference_in_changes_between_members_as_percent_of_their_mean_size": 10.3}, "RPBE against r²SCAN": {"on_each_member's_sign": {"agree": 6, "disagree": 0}, "on_each_pair's_order": {"agree": 14, "disagree": 0, "too_close_to_tell": 1}, "mean_difference": -0.248, "mean_absolute_difference_as_percent_of_the_mean_size": 10.4, "mean_absolute_difference_in_changes_between_members_as_percent_of_their_mean_size": 10.3}, "optB86b-vdW against r²SCAN": {"on_each_member's_sign": {"agree": 6, "disagree": 0}, "on_each_pair's_order": {"agree": 14, "disagree": 0, "too_close_to_tell": 1}, "mean_difference": -0.137, "mean_absolute_difference_as_percent_of_the_mean_size": 7.7, "mean_absolute_difference_in_changes_between_members_as_percent_of_their_mean_size": 12.3}}}, {"quantity": "the activation energy at a fixed concentration of vacancies, in eV", "methods_and_checks": ["Calculated in the DFT code at 0 K, at r²SCAN's structures, which began from a learned potential's search. The other methods are single points. In compounds, activation energies were on average 51% off the measured ones, and 9 of 10 were too high. That misses our mark for the values."], "members": [{"member": "Ti₅Si₃ (Ti site)", "r²SCAN": 2.66, "PBEsol": 2.57, "RPBE": 2.41, "optB86b-vdW": 2.53}, {"member": "Ni₂Si (Ni site)", "r²SCAN": 1.22, "PBEsol": 1.26, "RPBE": 1.04, "optB86b-vdW": 1.14}, {"member": "Ni₃Si (Ni site)", "note": "A host atom's hop limits the path, and atoms can take wrong sites well under its top. Cycles with two host atoms on wrong sites weren't tried, so the barrier is an upper bound. Its own record lists a doubt.", "r²SCAN": 0.84, "PBEsol": 0.82, "RPBE": 0.66, "optB86b-vdW": 0.72}, {"member": "Mo₃Si (Mo site)", "r²SCAN": 2.54, "PBEsol": 2.49, "RPBE": 2.26, "optB86b-vdW": 2.37}, {"member": "CsCl-type RuSi (Ru site)", "note": "A host atom's hop limits the path, and atoms can take wrong sites well under its top. Cycles with two host atoms on wrong sites weren't tried, so the barrier is an upper bound. Its own record lists a doubt.", "r²SCAN": 3.56, "PBEsol": 3.48, "RPBE": 3.11, "optB86b-vdW": 3.29}, {"member": "Pd₂Si (Pd site)", "r²SCAN": 1.06, "PBEsol": 1.25, "RPBE": 0.97, "optB86b-vdW": 1.12}], "agreement": {"margin": 0.05, "all methods": {"on_each_member's_sign": {"agree": 6, "disagree": 0}, "on_each_pair's_order": {"agree": 14, "disagree": 0, "too_close_to_tell": 1}}, "PBEsol against r²SCAN": {"on_each_member's_sign": {"agree": 6, "disagree": 0}, "on_each_pair's_order": {"agree": 14, "disagree": 0, "too_close_to_tell": 1}, "mean_difference": -0.00167, "mean_absolute_difference_as_percent_of_the_mean_size": 4.0, "mean_absolute_difference_in_changes_between_members_as_percent_of_their_mean_size": 9.1}, "RPBE against r²SCAN": {"on_each_member's_sign": {"agree": 6, "disagree": 0}, "on_each_pair's_order": {"agree": 15, "disagree": 0}, "mean_difference": -0.238, "mean_absolute_difference_as_percent_of_the_mean_size": 12.0, "mean_absolute_difference_in_changes_between_members_as_percent_of_their_mean_size": 11.0}, "optB86b-vdW against r²SCAN": {"on_each_member's_sign": {"agree": 6, "disagree": 0}, "on_each_pair's_order": {"agree": 14, "disagree": 0, "too_close_to_tell": 1}, "mean_difference": -0.118, "mean_absolute_difference_as_percent_of_the_mean_size": 7.0, "mean_absolute_difference_in_changes_between_members_as_percent_of_their_mean_size": 9.8}}}, {"quantity": "the binding energy of the lowest pair of the guest and a vacancy, positive where they attract, in eV", "methods_and_checks": ["Calculated in the DFT code at 0 K, at r²SCAN's structures, which began from a learned potential's search. The other methods are single points. In compounds, activation energies were on average 51% off the measured ones, and 9 of 10 were too high. That misses our mark for the values."], "members": [{"member": "Ti₅Si₃ (Ti site)", "r²SCAN": 0.18, "PBEsol": 0.19, "RPBE": 0.17, "optB86b-vdW": 0.17}, {"member": "Ni₂Si (Ni site)", "r²SCAN": 0.33, "PBEsol": 0.32, "RPBE": 0.29, "optB86b-vdW": 0.29}, {"member": "Ni₃Si (Ni site)", "note": "A host atom's hop limits the path, and atoms can take wrong sites well under its top. Cycles with two host atoms on wrong sites weren't tried, so the barrier is an upper bound. Its own record lists a doubt.", "r²SCAN": 0.55, "PBEsol": 0.52, "RPBE": 0.54, "optB86b-vdW": 0.49}, {"member": "Mo₃Si (Mo site)", "r²SCAN": 1.04, "PBEsol": 1.06, "RPBE": 1.1, "optB86b-vdW": 1.01}, {"member": "CsCl-type RuSi (Ru site)", "note": "A host atom's hop limits the path, and atoms can take wrong sites well under its top. Cycles with two host atoms on wrong sites weren't tried, so the barrier is an upper bound. Its own record lists a doubt.", "r²SCAN": 0.26, "PBEsol": 0.21, "RPBE": 0.2, "optB86b-vdW": 0.2}, {"member": "Pd₂Si (Pd site)", "r²SCAN": 0.05, "PBEsol": 0.1, "RPBE": 0.04, "optB86b-vdW": 0.13}], "agreement": {"margin": 0.05, "all methods": {"on_each_member's_sign": {"agree": 5, "disagree": 0, "too_close_to_tell": 1}, "on_each_pair's_order": {"agree": 13, "disagree": 0, "too_close_to_tell": 2}}, "PBEsol against r²SCAN": {"on_each_member's_sign": {"agree": 5, "disagree": 0, "too_close_to_tell": 1}, "on_each_pair's_order": {"agree": 14, "disagree": 0, "too_close_to_tell": 1}, "mean_difference": -0.00167, "mean_absolute_difference_as_percent_of_the_mean_size": 7.1, "mean_absolute_difference_in_changes_between_members_as_percent_of_their_mean_size": 10.9}, "RPBE against r²SCAN": {"on_each_member's_sign": {"agree": 5, "disagree": 0, "too_close_to_tell": 1}, "on_each_pair's_order": {"agree": 14, "disagree": 0, "too_close_to_tell": 1}, "mean_difference": -0.0117, "mean_absolute_difference_as_percent_of_the_mean_size": 7.9, "mean_absolute_difference_in_changes_between_members_as_percent_of_their_mean_size": 11.3}, "optB86b-vdW against r²SCAN": {"on_each_member's_sign": {"agree": 5, "disagree": 0, "too_close_to_tell": 1}, "on_each_pair's_order": {"agree": 13, "disagree": 0, "too_close_to_tell": 2}, "mean_difference": -0.02, "mean_absolute_difference_as_percent_of_the_mean_size": 11.6, "mean_absolute_difference_in_changes_between_members_as_percent_of_their_mean_size": 14.0}}}]}